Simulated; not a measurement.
{"formula": "TaMoMn4", "space_group": "F-43m", "property": "orbital make-up of the electronic states", "method": {"name": "r²SCAN, with Löwdin's projections of the states", "program": "our DFT code", "known_error": "In our tests on 61 crystals, our DFT code and VASP agreed within 0.05 eV on a centre and 1 point on a share nine times in ten, but another choice of orbitals often changes a share by 10 to 60% of itself, and typically moves a centre by 0.1 eV, or by 0.3 for an early metal's d and 0.7 for a metal's p."}, "notes": ["Our DFT code projects the states on free atoms' orbitals, made orthogonal by Löwdin's method, and our own script averages over energy, so counts and shares are approximate.", "A shell's centre is the mean energy of the middle 80% of its filled states, over all its element's atoms, and its marks are the means around their 10% and 90% points. Its count includes its share of the bonds, so a formally empty shell has one too.", "Energies are from the Fermi level, and states are counted down to −12 eV, or −17 for Ta 5d and Mo 4d. A shell may have gaps between its marks, so its centre is a mean and needn't be a level. Weight in a distant band can pull a mark far out, and the centre too.", "Densities of states are of both spins, and are converged to about 5%, except beside narrow peaks and in dips. Those at the Fermi level are averaged over about 0.1 eV, so beside a steep edge they take in its tail.", "The rest of the states lies in shells that aren't named, such as most elements' outer s, or in no orbital, as between the atoms. Most metals' empty p shells aren't projected on, so their neighbours' counts and shares take in part of that weight.", "These states are calculated without spin–orbit coupling, which would split Ta 5d.", "The remaining notes are on the crystal's structure and ground state.", "r²SCAN can give a metal moments that are too large, or that the real one lacks, and can choose the wrong order."], "caution": "The crystal's structure or ground state is in some doubt; see the notes after the results.", "values": {"filled_shells": {"Ta 5d": {"electrons_per_atom": 4.1, "centre_eV": -2.19, "lower_mark_eV": -4.6, "upper_mark_eV": -0.4}, "Mo 4d": {"electrons_per_atom": 5.5, "centre_eV": -2.02, "lower_mark_eV": -4.5, "upper_mark_eV": -0.5}, "Mn 3d": {"electrons_per_atom": 5.7, "centre_eV": -2.92, "lower_mark_eV": -4.5, "upper_mark_eV": -0.8}}, "states_at_the_fermi_level_per_eV_per_atom": 1.03, "mean_states_per_eV_per_atom_in_ranges_from_the_fermi_level": {"−1.5 to 0 eV": 0.99, "−0.3 to 0 eV": 0.76, "0 to 0.3 eV": 0.94, "0 to 1.5 eV": 1.05}, "shares_at_the_fermi_level_percent": {"Mn 3d": 57, "Ta 5d": 21, "Mo 4d": 12, "the rest": 10}, "states_at_the_fermi_level_per_eV_per_atom_of_its_element": {"Ta 5d": 1.29, "Mo 4d": 0.74, "Mn 3d": 0.88}}, "structure": {"cell": {"a": 6.964}, "sites": [["Ta", "4a", 0, 0, 0], ["Mo", "4c", 0.25, 0.25, 0.25], ["Mn", "16e", 0.6251, 0.6251, 0.6251]], "relaxed_in": "r²SCAN", "starting_structure": "a calculated one from the Alexandria database"}, "ground_state": {"method": "r²SCAN", "program": "our DFT code", "energy_above_hull_meV_per_atom": 110, "magnetic_order": "antiferromagnetic"}, "notes_on_the_results": {"notes": ["Within 1.5 eV of the Fermi level the density of states, per eV and atom and averaged over about 0.1 eV, is highest (1.30) at the upper end of that range. Within 1.5 eV of the Fermi level it is lowest (0.72) at −0.20 eV.", "The remaining notes are on the crystal's structure and ground state.", "In its magnetic order, a distortion strains the crystal by up to 0.3% and shifts atoms by up to 0.06 Å, which is averaged out in the structure that is given."]}, "run_times": {"this_property": ["Our DFT code, r²SCAN single point with density of states (12 atoms, 245 k-points, 1,960-point k-mesh for the density of states, spin-polarised): 78 s on 16 vCPUs (Intel Xeon)."]}}